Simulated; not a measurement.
{"what": "The passage of one H₂ molecule from the gas through monolayer 1H-WS₂ with two S vacancies, one in each face and as close as they can be.", "series": ["Gases through monolayer 1H-WS₂ with two S vacancies, one in each face and as close as they can be (the gas changes)", "H₂ through openings in monolayer 1H-WS₂ (the opening changes)", "H₂ through sheets with two chalcogen vacancies, one in each face and as close as they can be (the sheet changes)"], "method": "Plane-wave PAW DFT in VASP 6.6.1, with Gaussian smearing of 0.01 eV, and a correction of the energy for the cell's dipole. Structures, and every value that names no other method, are from r²SCAN+rVV10 on Γ alone, at its own lattice constant. Structures, paths and vibrations are on quicker settings (450 eV, coarser grids and softer datasets), and the values under energies are single points at 500 eV. At each minimum and top the next lower total moment was tried too. So was the next higher, if the free guest and the empty sheet have that much, if moments were opposed, or if the gap for turning a spin was under 1.2 eV. Where a low-lying state had two or more unpaired electrons on separate atoms, one start with those opposed was tried as well. The values of HSE06+D3(BJ), rev-vdW-DF2, RPBE+D3(0) are single points at those structures, from r²SCAN+rVV10's lowest spin state and any of another total within 0.4 eV, and not their own minima or saddles. D3 is added by the library dftd3, with no three-body term. Each value under energies includes the change that r²SCAN+rVV10 gave on a shifted 2×2 k-mesh. The periodic cell is neutral, with one guest, and the sheet free-standing, with no substrate or field. Spin is collinear, with no spin–orbit coupling. Energies are static, with no zero-point or thermal terms, except where they say so.", "search": "The learned potential PET-MAD-S 1.6 proposed the structures. It relaxed the gas from 36 random places and turns within the sheet, each at a fixed height and within 2.0 Å of the defect's middle, and from ten above it. From 0 of the lowest of those in which the gas and the sheet stayed whole, it pulled the gas out to both sides, which gave no whole way through. For its well, r²SCAN+rVV10 also relaxed the gas from just over that middle, in two turns. Minima were relaxed in r²SCAN+rVV10 with every atom free and the cell fixed. No way was tried on which the gas comes out in pieces or changes atoms with the sheet, and reactions weren't searched for, so a lower route or minimum may exist.", "lab_check": "This kind missed four of its five marks against measurements, in r²SCAN+rVV10, one of them only for want of two rates. The barriers out of bilayer silica's cage for Ar, Kr and Xe are 1% under, 11% over and 22% over those that we infer from release temperatures on Ru (Zhong et al., Adv. Funct. Mater. 29, 1806583), so their rise from Ar to Xe is 57% too steep. Ten wells on graphene are 19% deeper in all than values scaled from graphite's, and neon's twice as deep. Three wells' heights are within 4%. Of twelve measured limits on rates through perfect sheets, ten are met, and for two we have no rate. We found no measured barrier for a known vacancy, boundary or hole, so those are unchecked.", "known_errors": "The search can miss a lower path or minimum. Eight random cases were searched again, harder and from another seed: seven gave the same within 2 meV, and one a top 16% higher. In cells 1.8 times as large, three cases on graphene and h-BN had tops and wells within 7%. The other functionals are at the main one's lattice constant, so part of their spread is strain. In graphene and h-BN, RPBE gains about 0.8 eV for each Å by which the sheet's bonds lengthen in all, which can be most of a low barrier, and rev-vdW-DF2 a third of that. On the chalcogenides that turns the relaxations' noise into up to 0.01 eV, or all of helium's well. ", "definitions": "Energies count from the free, relaxed gas and the empty sheet, unless they say otherwise. The path runs from above the sheet to below it. A height is that of the gas's centre of mass over the sheet's middle plane, as that lies about the opening. A well is a minimum in which the gas is whole, and none of its atoms lies within 1.2 times their covalent radii's sum of one of the sheet's. A minimum that fails that test counts as bonded, but for a noble gas's. The energy that is simply called the well's is that of the lowest before the path's first hump, or where the faces are alike, of any deeper one after its last, whose mirror image would come first. One within the opening is any between the first and last humps, and can lie outside the sheet. The contacts are the shortest, and the tightest for the atoms' covalent radii, and needn't be whole shells. An element's widening is the mean move, away from the gas and within the sheet's plane, of its atom that is nearest to the gas and any up to 0.3 Å further. A tilt is the angle of the molecule's axis from the upward normal.", "empty_sheet": {"cell": "W27S52", "lattice_constant_A": 3.175, "faces_are_alike": true, "widest_straight_channel_radius_to_the_nuclei_A": 1.74, "cell_moment_muB": 0, "gap_between_the_cells_levels_at_Γ_eV": {"r²SCAN+rVV10": 1.37, "HSE06+D3(BJ)": 1.82}, "about": "It was relaxed from the lowest form that an earlier search, in our DFT code, had found from starts near the plain cut. One whose atoms have hopped to other sites could be lower.", "largest_move_as_the_opening_relaxed_A": 0.2}, "free_gas": {"bonds_A": ["H–H 0.742"], "moment_muB": 0}, "outcome": "There is no barrier to give, as the learned potential found no way on which the gas came through whole and left the sheet's atoms in their places. DFT didn't test that. The search met a minimum in which the gas has broken, 0.39 eV under the free gas in r²SCAN+rVV10, which includes any change in the sheet's own form. The barrier to that wasn't calculated.", "energies": {"well_over_the_free_gas_eV": {"r²SCAN+rVV10": -0.067, "HSE06+D3(BJ)": -0.102, "rev-vdW-DF2": -0.078, "RPBE+D3(0)": -0.102}, "bonded_minimum_over_the_free_gas_eV": {"r²SCAN+rVV10": -0.39, "HSE06+D3(BJ)": -0.69, "rev-vdW-DF2": -0.27, "RPBE+D3(0)": -0.24}}, "agreement": {"well_over_the_free_gas": "The 4 functionals span 0.035 eV (52% of r²SCAN+rVV10's value), and agree on the sign."}, "well": {"height_A": 3.82, "from_the_axis_A": 0.1, "tilt_degrees": 30, "own_bonds_A": ["H–H 0.745"], "closest_contacts_A": ["H to W 3.83", "H to W 3.85", "H to W 3.89", "H to S 3.55", "H to S 3.57", "H to S 3.59"], "bader_charge_e": -0.01, "largest_move_of_a_sheet_atom_A": 0.0, "cell_moment_muB": 0, "gap_between_the_cells_levels_at_Γ_eV": {"r²SCAN+rVV10": 1.37, "HSE06+D3(BJ)": 1.82}}, "bonded_minimum": {"height_A": 0.0, "from_the_axis_A": 0.02, "tilt_degrees": 0, "own_bonds_A": ["H–H 2.012"], "closest_contacts_A": ["H to W 1.98", "H to W 1.98", "H to W 1.99", "H to W 1.99", "H to W 2.03", "H to W 2.03"], "bader_charge_e": -0.82, "largest_move_of_a_sheet_atom_A": 0.18, "cell_moment_muB": 0, "gap_between_the_cells_levels_at_Γ_eV": {"r²SCAN+rVV10": 0.71, "HSE06+D3(BJ)": 1.25}}, "structures": {"about": "Cartesian positions in Å, from r²SCAN+rVV10, of the guest and then of 24 of the sheet's atoms about its way.", "cell": [[14.286, 8.248, 0.0], [-14.286, 8.248, 0.0], [0.0, 0.0, 17.0]], "empty": ["W 3.12 -1.80 0.00", "W 1.42 0.82 0.00", "S 3.06 0.02 1.55", "S 3.06 0.02 -1.55", "W 4.72 0.92 0.00", "W -1.42 0.82 0.00", "W -3.15 3.63 0.00", "S -1.54 2.64 1.55", "S -1.54 2.64 -1.55", "W 0.00 3.61 0.00", "S 1.54 2.64 1.55", "S 1.54 2.64 -1.55", "W 3.15 3.63 0.00", "W -1.56 -4.54 0.00", "W -3.12 -1.80 0.00", "S -1.51 -2.66 1.55", "S -1.51 -2.66 -1.55", "W 1.56 -4.54 0.00", "W 0.00 -1.64 0.00", "S 1.51 -2.66 1.55", "S 1.51 -2.66 -1.55", "W -4.72 0.92 0.00", "S -3.06 0.02 1.55", "S -3.06 0.02 -1.55"], "well": ["H -0.03 0.08 3.49", "H 0.06 -0.28 4.14", "W 3.12 -1.80 0.00", "W 1.42 0.82 0.00", "S 3.06 0.02 1.55", "S 3.06 0.02 -1.55", "W 4.72 0.92 0.00", "W -1.42 0.82 0.00", "W -3.15 3.63 0.00", "S -1.54 2.64 1.55", "S -1.54 2.64 -1.55", "W 0.00 3.61 0.00", "S 1.54 2.64 1.55", "S 1.54 2.64 -1.55", "W 3.15 3.63 0.00", "W -1.56 -4.54 0.00", "W -3.12 -1.80 0.00", "S -1.51 -2.65 1.55", "S -1.51 -2.66 -1.55", "W 1.56 -4.54 0.00", "W 0.00 -1.64 0.00", "S 1.51 -2.65 1.55", "S 1.51 -2.66 -1.55", "W -4.72 0.92 0.00", "S -3.06 0.02 1.55", "S -3.06 0.02 -1.55"], "bonded_minimum": ["H 0.02 0.01 -1.01", "H 0.02 0.01 1.01", "W 3.16 -1.77 0.00", "W 1.54 0.88 0.00", "S 3.13 0.03 1.57", "S 3.13 0.03 -1.56", "W 4.75 0.93 0.00", "W -1.55 0.70 0.00", "W -3.14 3.62 0.00", "S -1.53 2.62 1.53", "S -1.53 2.62 -1.53", "W 0.05 3.62 0.00", "S 1.59 2.69 1.56", "S 1.59 2.69 -1.56", "W 3.18 3.65 0.00", "W -1.58 -4.55 0.00", "W -3.18 -1.83 0.00", "S -1.59 -2.70 1.59", "S -1.59 -2.70 -1.59", "W 1.57 -4.53 0.00", "W -0.17 -1.69 0.00", "S 1.50 -2.63 1.53", "S 1.50 -2.63 -1.53", "W -4.73 0.90 0.00", "S -3.14 -0.02 1.59", "S -3.14 -0.02 -1.59"]}, "run_times": ["r²SCAN+rVV10 relaxations of the perfect sheet's unit in VASP, at eight lattice constants (3 atoms): 508 s on 32 vCPUs (AMD EPYC).", "r²SCAN+rVV10 relaxation in VASP, with any trials of other spin states, 6 runs (79 to 81 atoms): 313 to 3,239 s each on 32 vCPUs (AMD EPYC).", "r²SCAN+rVV10 relaxation in VASP, with any trials of other spin states (2 atoms): 126 s on 8 vCPUs (AMD EPYC).", "a search for resting places and paths, by the learned potential PET-MAD-S 1.6 (81 atoms): 382 s on 8 vCPUs (AMD EPYC).", "single points in VASP, with any trials of other spin states, by r²SCAN+rVV10, rev-vdW-DF2, RPBE+D3(0), 3 runs (79 to 81 atoms): 3,102 to 6,871 s each on 16 vCPUs (AMD EPYC, Intel Xeon).", "single points in VASP, with any trials of other spin states, by r²SCAN+rVV10, HSE06+D3(BJ), 3 runs (79 to 81 atoms): 2,328 to 7,407 s each on 32 vCPUs (AMD EPYC).", "the guest's vibrations by finite differences, in r²SCAN+rVV10, in VASP (2 atoms): 444 s on 8 vCPUs (Intel Xeon).", "single points in VASP, with any trials of other spin states, by r²SCAN+rVV10, rev-vdW-DF2, RPBE+D3(0) (2 atoms): 234 s on 8 vCPUs (AMD EPYC).", "single points in VASP, with any trials of other spin states, by r²SCAN+rVV10, HSE06+D3(BJ) (2 atoms): 165 s on 8 vCPUs (Intel Xeon).", "single points in VASP, with any trials of other spin states, by r²SCAN+rVV10 (2 atoms): 59 s on 8 vCPUs (Intel Xeon)."]}